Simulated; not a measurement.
{"formula": "Sc3Bi2Se", "space_group": "C2/m", "property": "plasma frequency and Fermi velocity", "method": {"name": "r²SCAN+rVV10", "program": "The DFT code and BoltzTraP2 26.3.1", "known_error": "In our tests on 28 metals, its plasma frequencies missed the measured ones by 13% in the median and were mostly too high, most of all in the magnets Fe and FeSn, at 1.7 and 2.6 times the measured."}, "notes": ["BoltzTraP2 interpolated the bands from 595 irreducible k-points. The sums over the Fermi surface are at 300 K, without spin–orbit coupling. The plasma frequency is Drude's, unscreened. All electrons are taken to have one mean free path λ, which isn't calculated. Correlations that make electrons heavier are left out."], "values": {"plasma_frequency_eV": 3.25, "rms_fermi_velocity_1e5_m_per_s": 4.89, "resistivity_times_mean_free_path_1e-16_ohm_m2": 23.2, "lowest_plasma_frequency_eV": 3.01, "highest_plasma_frequency_eV": 3.38, "resistivity_times_mean_free_path_along_best_axis_1e-16_ohm_m2": 21.5, "resistivity_times_mean_free_path_along_worst_axis_1e-16_ohm_m2": 26.7}, "structure": {"cell": {"a": 7.099, "b": 12.285, "c": 7.141, "beta": 109.36}, "sites": [["Sc", "4i", 0.229, 0, 0.7301], ["Sc", "8j", 0.2472, 0.1733, 0.2599], ["Bi", "2a", 0, 0, 0], ["Bi", "2d", 0, 0.5, 0.5], ["Bi", "4g", 0, 0.3396, 0], ["Se", "4h", 0, 0.1678, 0.5]], "relaxed_in": "r²SCAN+rVV10", "starting_structure": "a calculated one from the Alexandria database"}, "ground_state": {"method": "r²SCAN+rVV10", "program": "dft", "energy_above_hull_meV_per_atom": 41, "magnetic_order": "none"}, "notes_on_the_results": {"notes": ["The plasma frequency is 3.38 eV along b, 3.35 at 15° from a and 3.01 at 15° from the normal to the ab plane, with a root mean square of 3.25. On their own k-mesh, these sums have 0.41 states per eV and atom at the Fermi level.", "The resistivity times λ is 21.5 × 10⁻¹⁶ Ω m² along b, 22.1 at 16° from a and 26.7 at 16° from the normal to the ab plane, with a harmonic mean of 23.2."]}, "run_times": {"this_property": ["r²SCAN+rVV10 single point with band energies, 5 runs (12 atoms, 180 k-points): from 15 s (bands at 84 k-points) to 31 s (bands at 595 k-points) on 16 vCPUs (AMD EPYC), summing to 2.0 min.", "BoltzTraP2, band interpolation and Boltzmann transport, 3 runs (12 atoms, 7 bands): from 3 s (84 irreducible k-points) to 4 s (595 irreducible k-points) on 4 vCPUs (Intel Xeon), summing to 10 s.", "Together these used 33 vCPU-minutes."]}}